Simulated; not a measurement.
{"formula": "SrRh2Si2", "space_group": "Fddd", "property": "orbital make-up of the electronic states", "method": {"name": "r²SCAN, with Löwdin's projections of the states", "program": "our DFT code", "known_error": "In our tests on 61 crystals, our DFT code and VASP agreed within 0.05 eV on a centre and 1 point on a share nine times in ten, but another choice of orbitals often changes a share by 10 to 60% of itself, and typically moves a centre by 0.1 eV, or by 0.3 for an early metal's d and 0.7 for a metal's p."}, "notes": ["Our DFT code projects the states on free atoms' orbitals, made orthogonal by Löwdin's method, and our own script averages over energy, so counts and shares are approximate.", "A shell's centre is the mean energy of the middle 80% of its filled states, over all its element's atoms, and its marks are the means around their 10% and 90% points. Its count includes its share of the bonds, so a formally empty shell has one too.", "Energies are from the Fermi level, and states are counted down to −12 eV, or −17 for Si 3p. A shell may have gaps between its marks, so its centre is a mean and needn't be a level. Weight in a distant band can pull a mark far out, and the centre too.", "Densities of states are of both spins, and are converged to about 5%, except beside narrow peaks and in dips. Those at the Fermi level are averaged over about 0.1 eV, so beside a steep edge they take in its tail.", "The rest of the states lies in shells that aren't named, such as most elements' outer s, or in no orbital, as between the atoms. Most metals' empty p shells aren't projected on, so their neighbours' counts and shares take in part of that weight.", "The empty d shell of Sr is projected on for the shares, and not for the counts.", "The d shell of Sr is wide enough to take in part of the neighbours' states, so its weight at the Fermi level can be too high."], "values": {"filled_shells": {"Rh 4d": {"electrons_per_atom": 8.5, "centre_eV": -3.56, "lower_mark_eV": -5.7, "upper_mark_eV": -2.0}, "Si 3p": {"electrons_per_atom": 2.8, "centre_eV": -3.74, "lower_mark_eV": -5.7, "upper_mark_eV": -1.0}}, "states_at_the_fermi_level_per_eV_per_atom": 0.33, "mean_states_per_eV_per_atom_in_ranges_from_the_fermi_level": {"−1.5 to 0 eV": 0.3, "−0.3 to 0 eV": 0.32, "0 to 0.3 eV": 0.46, "0 to 1.5 eV": 0.55}, "shares_at_the_fermi_level_percent": {"Rh 4d": 38, "Si 3p": 34, "Sr 4d": 16, "the rest": 13}, "states_at_the_fermi_level_per_eV_per_atom_of_its_element": {"Sr 4d": 0.26, "Rh 4d": 0.32, "Si 3p": 0.28}}, "structure": {"origin_choice": 2, "cell": {"a": 6.043, "b": 10.112, "c": 12.563}, "sites": [["Sr", "8a", 0.125, 0.125, 0.125], ["Rh", "16g", 0.125, 0.125, 0.5051], ["Si", "16f", 0.125, 0.444, 0.125]], "relaxed_in": "r²SCAN", "starting_structure": "a calculated one from the Alexandria database"}, "ground_state": {"method": "r²SCAN", "program": "our DFT code", "energy_above_hull_meV_per_atom": 30, "magnetic_order": "none"}, "notes_on_the_results": {"notes": ["Within 1.5 eV of the Fermi level the density of states, per eV and atom and averaged over about 0.1 eV, is highest (0.73) at +0.85 eV. It stays above half of that from +0.08 to +1.33 eV. Within 1.5 eV of the Fermi level it is lowest (0.053) at −1.20 eV.", "The remaining notes are on the crystal's structure and ground state.", "The crystal lies 30 meV per atom above another structure of this formula, one built by analogy with a form of SrRh₂Ge₂, in space group I4/mmm."]}, "run_times": {"this_property": ["Our DFT code, r²SCAN single point with density of states, 2 runs (10 atoms, 8×8×8 k-mesh, 14×14×14 k-mesh for the density of states): 33 to 37 s each on 16 vCPUs (AMD EPYC).", "Of these, the runs added for the analysis of the shells (methods run: r²SCAN) used 8.8 vCPU-minutes.", "Of these, the runs added for the analysis of the Fermi level (methods run: r²SCAN) used 9.9 vCPU-minutes.", "A calculation may also rest on runs that weren't added for it."]}}